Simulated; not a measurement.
{"formula": "TlNiInBr6", "space_group": "P312", "property": "altermagnetism and spin splitting", "method": {"name": "r²SCAN+U+rVV10 (U = 2.4 eV on Ni)", "program": "dft", "known_error": "Its classing of a given order agreed with a second analysis for all 137 antiferromagnets in our tests, so it is as sure as the calculated order and structure."}, "notes": ["These values belong to the calculated collinear order, which may well not be the real one, and another order would have others.", "The values leave out spin–orbit coupling.", "The remaining notes are on the crystal's structure and ground state.", "In our tests on five chlorides and bromides, the gap in r²SCAN with a U was up to 1.5 eV too narrow.", "r²SCAN+U+rVV10 can choose the wrong magnetic order, or give one to a crystal that really has none."], "structure": {"cell": {"a": 6.767, "c": 7.184}, "sites": [["Tl", "1a", 0, 0, 0], ["Ni", "1d", "1/3", "2/3", 0.5], ["In", "1f", "2/3", "1/3", 0.5], ["Br", "6l", 0.0133, 0.3741, 0.7098]], "relaxed_in": "r²SCAN+U+rVV10 (U = 2.4 eV on Ni)", "starting_structure": "a calculated one from the Alexandria database"}, "values": {"is_altermagnet": false, "largest_spin_moment_within_a_sphere_μB": 1.64}, "ground_state": {"method": "r²SCAN+U+rVV10", "program": "dft", "energy_above_hull_meV_per_atom": 41, "magnetic_order": "antiferromagnetic"}, "notes_on_the_results": {"notes": ["In the calculated order, spins are opposed in 2/3 of the Ni–Ni pairs at 6.77 Å and in all at 7.18 Å. The real crystal's pattern can be another.", "It isn't an altermagnet, since a translation takes one spin's atoms to the other's, which makes the two spins' bands the same at every k-point. None of the orders that were searched is one."]}}